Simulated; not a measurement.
{"formula": "TaC", "space_group": "Fm-3m", "property": "thermal expansion", "method": {"name": "the quasi-harmonic approximation to first order (Grüneisen's relation), by finite displacements in r²SCAN", "program": "The DFT code for the forces and stresses, with our own scripts for the phonons and their sums", "known_error": "In our test of r²SCAN on 24 metals, mostly elements, the mean coefficient near 300 K was typically 10% from the measured one, and nine in ten were within 27%."}, "notes": ["The phonons are frozen waves at 5 special wavevectors, in supercells of up to 8 atoms, with the crystal pulled and pushed by up to 0.8%.", "The modes and the stiffness are kept as at 0 K, so above 300 K a real crystal's coefficient usually rises further than these do.", "The full quasi-harmonic approximation, which lets the crystal soften as it swells, is no surer than the first order. Here it takes each frequency as a straight line in the strain, which raised its value by 1 to 8% in our test on seven cubic crystals.", "In our test, a finer set of wavevectors typically moved the Grüneisen parameter of a group of modes by under 0.1, but by up to 0.4, and its mean frequency by up to 6%.", "Left out are defects, melting and other changes of phase, and any anharmonicity beyond the modes' shift with strain.", "The electrons are smeared by 0.25 eV, which weakens any anomaly that comes from the Fermi surface.", "A mean coefficient is over the directions, and at one temperature unless a range is named. The bulk moduli are Reuss's bound. Those at 0 and 300 K are the static lattice's at those temperatures' volumes, so they have only the softening that comes from swelling. The modes are grouped by frequency, and their Grüneisen parameters are weighted by heat capacity. Those, the thermal pressures and any compliances are at the volume of 0 K with zero-point motion, and the mean coefficient is the thermal pressure over three times the modulus there.", "The values leave out spin–orbit coupling."], "values": {"mean_linear_expansion_at_300_K_1e-6_per_K": 6.0, "mean_linear_expansion_by_temperature_1e-6_per_K": {"100 K": 3.5, "200 K": 5.0, "300 K": 6.0, "400 K": 6.6, "500 K": 6.9, "700 K": 7.2, "1000 K": 7.5, "1300 K": 7.6}, "mean_linear_expansion_from_300_to_1000_K_1e-6_per_K": 7.1, "fully_quasi_harmonic_expansion_at_300_K_1e-6_per_K": 6.2, "mean_gruneisen_parameter_at_300_K": 2.14, "mean_frequency_by_half_of_the_modes_cm-1": {"lower": 132, "upper": 601}, "gruneisen_parameter_by_half_of_the_modes": {"lower": 2.4, "upper": 1.7}, "part_of_mean_expansion_by_half_of_the_modes_1e-6_per_K": {"lower": 4.3, "upper": 1.6}, "thermal_pressure_at_300_K_MPa_per_K": 6.0, "zero_point_swelling_percent_of_volume": 0.52, "volume_at_300_K_Å3_per_atom": 11.2, "density_at_300_K_g_per_cm3": 14.3, "static_bulk_modulus_GPa": 339, "bulk_modulus_at_0_K_GPa": 333, "bulk_modulus_at_300_K_GPa": 329, "heat_capacity_at_constant_pressure_at_300_K_J_per_K_mol_atoms": 19.0, "specific_heat_at_300_K_J_per_g_K": 0.197, "electrons_part_of_heat_capacity_J_per_K_mol_atoms": 0.2}, "measured": ["The measured bulk modulus is 344 GPa, at room temperature (quoted by Lu et al., Acta Materialia, 2007).", "The measured mean linear thermal expansion is 6.25 × 10⁻⁶/K, as a mean over that range, from 296 to 1,273 K, by optical dilatometry, on a dense, pure sample (Brizes, thesis, 1970).", "Measured: bulk modulus 330 GPa.", "Measured: density 14.5 g/cm³ (cubic, 293 K).", "Measured: density 14.5 g/cm³ (fcc).", "Measured: density 14.3 g/cm³ (face-centred cubic).", "Measured: heat capacity 36.68 J/(mol K) (294.5 K).", "Measured: heat capacity 36.4 J/(mol K), or 18.2 J/(K·mol of atoms).", "Measured: heat capacity 8.76 cal/(mol K) (298.15 K, low-temperature calorimetry).", "Measured: linear thermal expansion coefficient 6.7 10⁻⁶/K (cubic).", "Measured: linear thermal expansion coefficient 7.08 10⁻⁶/K (polycrystal, 98.3% dense, 298 to 2273 K).", "Measured: volume 11.04 Å³/atom (diffraction)."], "structure": {"cell": {"a": 4.462}, "sites": [["Ta", "4a", 0, 0, 0], ["C", "4b", 0.5, 0.5, 0.5]], "relaxed_in": "r²SCAN", "starting_structure": "a measured one from the Crystallography Open Database"}, "ground_state": {"method": "r²SCAN", "program": "dft", "energy_above_hull_meV_per_atom": 0, "magnetic_order": "none"}, "notes_on_the_results": {"notes": ["The wavevectors were chosen by the learned potentials PET-OMAD and PET-MAD, which give 6.1 and 10.3 × 10⁻⁶/K for the mean coefficient, on structures that the potentials relaxed and DFT didn't. In our tests such a set typically missed a denser one's mean coefficient by 1%, and one time in ten by 4%.", "No mode at these wavevectors has a negative Grüneisen parameter.", "In DFT the crystal passes our test of stability at the wavevectors that give these numbers, near the volume that zero-point motion gives it. It is stable throughout the zone in the learned potentials PET-OMAD, PET-MAD and PET-OMat, on structures that the potentials relaxed and DFT didn't.", "A separate calculation of its harmonic spectrum, by frozen waves, found no imaginary mode at its own wavevectors."]}, "run_times": {"this_property": ["The learned potential PET-OMAD, relaxation, and quasi-harmonic phonons in supercells (2-atom unit cell): 23 s on 4 vCPUs (AMD EPYC).", "The learned potential PET-MAD, relaxation, and quasi-harmonic phonons in supercells (2-atom unit cell): 29 s on 4 vCPUs (AMD EPYC).", "The learned potential PET-OMat, relaxation, and quasi-harmonic phonons in supercells (2-atom unit cell): 26 s on 4 vCPUs (AMD EPYC).", "r²SCAN single point, 18 runs: from 3 s (2 atoms, 21×21×21 k-mesh) to 37 s (8 atoms, 352 k-points) on 4 vCPUs, summing to 5.5 min.", "Together these used 27 vCPU-minutes."]}}